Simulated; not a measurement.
{"formula": "MnCrS4", "space_group": "P2/m", "property": "relaxed structure and formation energy", "method": {"name": "r²SCAN+rVV10", "program": "dft", "known_error": "On layered crystals in our tests, it missed measured formation enthalpies by 0.08 eV per atom and volumes by 1.9% on average. Its competing phases and elements may have used any of our builds. Put on one zero, their energies agreed within 0.13 meV per atom in nine of ten, but about one magnetic run in fifty ended in another state."}, "notes": ["A learned potential took the relaxation's first steps, and DFT finished it. No distortion of lower symmetry was looked for, except any that an order of spins or orbitals brings, so the crystal may be unstable against one.", "The hull is built from a list of measured and predicted phases of these elements, in the same method. Most of those were relaxed by a learned potential and then loosely by DFT, which in a few left the potential's cell as it was.", "In our tests the cohesive energies of 22 transition metals missed by 0.4 eV per atom on average, and a compound carries its elements' errors in proportion.", "The states at the Fermi level are averaged over about 0.1 eV.", "A label such as S1 counts that element's sites, in the structure's order.", "Our list of phases has no other structure of this formula, so none was compared.", "Without a U, r²SCAN+rVV10 can turn an insulating sulfide or selenide with moments into a metal, as r²SCAN did GaV₄S₈ in our tests, though most such metals had no gap in HSE06 either.", "r²SCAN+rVV10 can give a metal moments that are too large, or that the real one lacks, and can choose the wrong order."], "structure": {"cell": {"a": 5.829, "b": 3.378, "c": 5.33, "beta": 90.13}, "sites": [["Mn", "1a", 0, 0, 0], ["Cr", "1e", 0.5, 0.5, 0], ["S", "2m", 0.332, 0, 0.2485], ["S", "2n", 0.1628, 0.5, 0.7555]], "relaxed_in": "r²SCAN+rVV10", "before_relaxation": {"source": "a calculated one from the Alexandria database", "space_group": "P2/m", "cell": {"a": 5.76, "b": 3.339, "c": 5.932, "beta": 90.06}, "sites": [["Mn", "1a", 0, 0, 0], ["Cr", "1e", 0.5, 0.5, 0], ["S", "2m", 0.3319, 0, 0.2277], ["S", "2n", 0.1632, 0.5, 0.7738]]}}, "values": {"formation_energy_eV_per_atom": -0.793, "energy_above_hull_meV_per_atom": 56, "cohesive_energy_eV_per_atom": 4.05, "band_gap_eV": 0.0, "states_at_fermi_level_per_eV_per_atom": 0.36, "unenhanced_sommerfeld_coefficient_mJ_per_K2_per_mol_of_atoms": 0.85, "density_g_per_cm3": 3.72, "volume_Å3_per_atom": 17.49, "magnetic_order": "ferromagnetic", "kind_of_order_is_decided_in_this_method": true, "net_moment_μB_per_formula_unit": 5.15, "dimensions_of_bonding": 2, "is_polar": false, "nearest_neighbours_Å": {"Mn–S": 2.34, "Cr–S": 2.36}, "neighbours": {"Mn": "6 S at 2.34 Å [MnS₆ octahedron]", "Cr": "6 S at 2.36 Å [CrS₆ octahedron]", "S1": "1 Mn at 2.34 Å and 2 Cr at 2.36 Å", "S2": "2 Mn at 2.34 Å and 1 Cr at 2.36 Å"}, "shortest_distances_of_other_pairs_Å": {"Mn–Cr": 3.37, "Mn–Mn": 3.38, "Cr–Cr": 3.38}, "lowest_mixture_of_other_formulas": [{"formula": "MnCr2S4", "space_group": "Fd-3m", "share_of_atoms": 0.583, "formation_energy_eV_per_atom": -1.112, "structure_is_from": "the Materials Project"}, {"formula": "MnS2", "space_group": "P-3m1", "share_of_atoms": 0.25, "formation_energy_eV_per_atom": -0.8, "structure_is_by_analogy": true}, {"formula": "S", "share_of_atoms": 0.167}], "energy_above_that_mixture_meV_per_atom": 56}, "notes_on_the_results": {"notes": ["Through its 6 S, Mn shares edges with 2 Mn and 4 Cr. Through its 6 S, Cr shares edges with 4 Mn and 2 Cr.", "The strongest bonds, judged by their lengths, form layers, and the shortest contact between those is S–S at 3.32 Å.", "The formation energy is relative to antiferromagnetic δ-Mn (lower in r²SCAN+rVV10 than its usual form), antiferromagnetic bcc Cr and orthorhombic S₈."]}, "run_times": {"relaxation_and_ground_state": ["The learned potential PET-OMat, first guess at the structure, which DFT may not use (6 atoms): 9 s on 4 vCPUs (AMD EPYC).", "r²SCAN+rVV10 single point (6 atoms, 80 k-points, spin-polarised): 8 s on 4 vCPUs (Intel Xeon).", "r²SCAN+rVV10 single point, 24 runs (spin-polarised, light settings): from 5 s (6 atoms, 400 k-points) to 14 s (24 atoms, 120 k-points) on 16 vCPUs, summing to 3.4 min.", "r²SCAN+rVV10 relaxation, 8 runs (spin-polarised): from 10 s (6 atoms, 360 k-points, 6 steps) to 51 s (24 atoms, 224 k-points, 5 steps) on 16 vCPUs (AMD EPYC), summing to 3.0 min.", "r²SCAN+rVV10 single point with band energies (6 atoms, 896 k-points, bands at 527 k-points, spin-polarised): 18 s on 16 vCPUs (AMD EPYC).", "Together these used 1.8 vCPU-hours."]}}